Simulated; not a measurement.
{"formula": "Cr3O8", "space_group": "Pnnm", "property": "band gap and magnetic moments under pressure", "method": {"name": "r²SCAN+U (U = 1 eV on Cr), from cells of slightly less and more volume with the shape and atoms relaxed, at 0 K", "program": "dft", "known_error": "In our tests of r²SCAN on nine mostly stiff crystals without moments, the gap's dE/d ln V was on average 1.0 eV from the measured one and its dE/dP 7 meV per GPa, though a soft crystal's error per GPa can be many times that, and those tests say nothing of a magnet's slopes."}, "notes": ["The remaining notes are on the crystal's structure and ground state.", "r²SCAN+U can choose the wrong magnetic order, or give one to a crystal that really has none."], "caution": "Some of these results are doubtful; see the notes after them.", "structure": {"cell": {"a": 7.147, "b": 7.988, "c": 5.355}, "sites": [["Cr", "2a", 0, 0, 0], ["Cr", "4g", 0.3042, 0.3195, 0], ["O", "4g", 0.0971, 0.2259, 0], ["O", "4g", 0.4636, 0.1876, 0], ["O", "8h", 0.1743, 0.943, 0.246]], "relaxed_in": "r²SCAN+U (U = 1 eV on Cr)", "starting_structure": "a calculated one from the Alexandria database"}, "values": {"gap_slope_with_pressure_meV_per_GPa": -13.1, "gap_slope_with_log_volume_eV": 0.32, "least_direct_gap_slope_with_log_volume_eV": 0.79, "log_moment_slope_with_log_volume": -0.08, "hydrostatic_bulk_modulus_GPa": 24.5}, "ground_state": {"method": "r²SCAN+U", "program": "dft", "energy_above_hull_meV_per_atom": 54, "band_gap_eV": 0.36, "magnetic_order": "ferromagnetic"}, "notes_on_the_results": {"notes": ["With 1% less and more volume (steps of 0.01 in ln V), and the shape and atoms relaxed, in the same magnetic order, the pressure changes by +0.24 and −0.25 GPa, which is a bulk modulus of 24.5 GPa. Each 1% of volume changes a by 0.72%, b by 0.28% and c by 0.00%.", "The r²SCAN+U gap changes by −4 meV when squeezed and by +3 meV when stretched, so dE/d ln V is 0.32 eV and dE/dP is −13.1 meV per GPa.", "The least direct gap changes by −8 meV when squeezed and by +8 meV when stretched, so its dE/d ln V is 0.79 eV and its dE/dP is −32.3 meV per GPa.", "The integral of the spin density's size, which is 0.25 μB per atom, changes by +0.08% when squeezed and by −0.07% when stretched, so d ln m/d ln V is −0.08. The net moment doesn't change.", "A slope of under 1 eV in the volume is within the method's error, so even its sign is unsure.", "The remaining notes are on the crystal's structure and ground state.", "In our tests on oxides of tetravalent or pentavalent Cr, so narrow a gap in r²SCAN with a U was typically a quarter of HSE06's. So it may be several times too narrow, though the only one that we could set against measurement was too wide."]}, "run_times": {"this_property": ["r²SCAN+U relaxation in a fixed cell, 8 runs (22 atoms, 144 k-points, spin-polarised): from 26 s (4 steps) to 2.2 min (7 steps) on 16 vCPUs, summing to 7.8 min.", "r²SCAN+U single point with band energies, 3 runs (22 atoms, 144 k-points, spin-polarised): from 14 s to 33 s (both of those: bands at 49 k-points) on 16 vCPUs, summing to 78 s.", "Together these used 2.4 vCPU-hours."]}}